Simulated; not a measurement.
{"property": "binding energies and charge levels of a defect pair", "host": "rutile GeO₂", "formula": "GeO2", "space_group": "P4_2/mnm", "defect": "Al on a site of Ge next to an interstitial H", "symbol": "Al_Ge–H_i", "method": "The defects' values and the gaps are calculated by DFT, and not measured. The main ones are the hybrid HSE06's, with PBE0's and r²SCAN's beside them where those were obtained. The program is the DFT code, a plane-wave PAW code, at 420 eV, with one mean-value k-point in each supercell. In every functional the cell is held at r²SCAN's lattice, and the host's sites and the distances between them are r²SCAN's. At each charge r²SCAN relaxed many starts in the small cell (sites, bonds made or broken, spins and random moves), and the best of those in the main cell. HSE06 then relaxed the best few at the charges that might be stable, with further starts where a carrier might settle on one atom. PBE0, whose gap is wider, relaxed HSE06's lowest states again. Charged cells have Kumagai and Oba's correction (Phys. Rev. B 89, 195205), by our own code, with the static permittivity. Band edges are the perfect crystal's in the same functional, a hybrid's from a coarse mesh plus r²SCAN's change to a fine one, and they aren't shifted to the measured gap. As a check of the size, r²SCAN's lowest structures were relaxed again in the large cell. There is no spin–orbit coupling, dispersion term or vibrational energy. Each run's spin is collinear and fixed. Open shells with no net spin were tried only on dangling bonds in a covalent crystal, or where some moments had turned over by themselves. Holes on separate anions were mostly tried only with parallel spins, so their net spin is undecided.", "known_error": "Against 60 measured levels of pairs, most of them in Si and none a deep one in an oxide, this method's HSE06 missed by 0.09 eV on average and by at most 0.42, so close levels or spins may be in the wrong order, and 14 of the 60 came out metastable or at or beyond a band's edge. Against 18 measured binding energies HSE06 missed by 0.21 eV on average and by at most 0.74, nearly always binding too strongly. Other functionals' values weren't checked against measurements. Levels in wide-gap oxides and nitrides are probably less sure, since they move with the share of exact exchange. The large cell moved about 95% of r²SCAN's levels and bindings by 0.09 eV or less, though it tends to move a layered host's further. Searching 61 defects again, with three times the random moves, found a lower state in HSE06 for 5 of them, by 0.2 to 0.5 eV, and at 7 of 183 stable charges.", "definitions": "The two parts are nearest neighbours of their kinds of site, and an interstitial lies beside its partner or on an atom beside it. A binding energy is the separate parts' energy less the pair's, so it's positive where they attract. At a fixed charge the parts share it in the cheapest way that their counted states allow, which may leave a hole (h⁺) or an electron (e⁻) to the crystal. At a given Fermi level each has its own stable charge, and electrons come and go at that level. A neutral defect is the lowest of its neutral state and its charged ones with their carriers given to the crystal, at the band's edge or self-trapped. Each charge has the lowest sites, shape and spin that were found for it, so a level may join states on unlike sites. Levels are thermodynamic. Stable charges, structures and unlabelled values are HSE06's. A level at or just beyond an edge is of a localised state, and may lie inside the real gap, above all where HSE06's is too narrow. Another functional's values are for the same charges, from its own valence band, and may lie outside its own gap. They're left out where no such state was obtained in it, or its lowest isn't counted. A state isn't counted if a carrier has over 30% of its weight spread on the far half of the atoms, so shallow, hydrogen-like levels are missing, and such a donor or acceptor shows as charged across the gap. Nor is one in which the host breaks down at an extreme charge, by joining its anions with more holes than the parts bring or by further atoms leaving their sites, though most that have a milder charge's shape do count, as do most pairs with v_O at +2. Such states weren't searched in full. A state's energy is its cell's less the perfect cell's, with its electrons exchanged at the valence band's top and no reservoir for its atoms. Its nearest atoms are in Å from its middle. An atom's moment is the spin in its share of the cell, which can be a neighbour's dangling bond's. A small v is a vacancy.", "notes_with_values_in_HSE06_unless_they_name_another_method": [], "band_gap_eV": {"HSE06": 3.74, "PBE0": 4.47, "r2SCAN": 2.52}, "binding_energies": {"at_fixed_charge": [{"reaction": "Al_Ge(-1) + H_i(+1) → Al_Ge–H_i(0)", "binding_eV": {"HSE06": 0.57, "PBE0": 0.57, "r2SCAN": 0.57, "r2SCAN_in_the_large_cell": 0.55}}], "by_fermi_level_in_HSE06": [{"fermi_level": "the valence band's top", "reaction": "Al_Ge(0) + H_i(+1) + e⁻ → Al_Ge–H_i(0)", "binding_eV": {"HSE06": 0.34}}, {"fermi_level": "mid-gap", "reaction": "Al_Ge(-1) + H_i(+1) → Al_Ge–H_i(0)", "binding_eV": {"HSE06": 0.57}}, {"fermi_level": "the conduction band's bottom", "reaction": "Al_Ge(-1) + H_i(+1) → Al_Ge–H_i(0)", "binding_eV": {"HSE06": 0.57}}], "between_neutral_defects_in_HSE06": {"binding_eV": {"HSE06": 4.08}, "with_their_carriers_in_the_crystal": ["H_i(+1)"]}}, "stable_charges_in_HSE06": [0], "charge_transition_levels": [], "parts_alone": {"Al_Ge": {"stable_charges_in_HSE06": [0, -1], "charge_transition_levels": [{"transition": "(0/-1)", "above_valence_band_eV": {"HSE06": 0.24, "PBE0": 0.63}, "below_conduction_band_in_HSE06_eV": 3.5}]}, "H_i": {"stable_charges_in_HSE06": [1], "charge_transition_levels": []}}, "states": [{"method": "HSE06", "charge": 2, "stable_for_fermi_levels_eV": null, "net_spin_μB": 2, "structure": "One Al lies on a 6-fold site of Ge, with 6 O at 1.81 to 1.97 Å and 1 H at 2.32 Å. One H lies between the sites, with 1 O at 0.98 Å. Those two atoms are 2.32 Å apart. Its largest moments, in μB, are 0.81 on O and 0.73 on O.", "energy_eV": {"HSE06": 3738.873}, "of_which_Kumagai_Oba_correction_eV": 0.391}, {"method": "HSE06", "charge": 1, "stable_for_fermi_levels_eV": null, "net_spin_μB": 1, "structure": "One Al lies on a 6-fold site of Ge, with 6 O at 1.82 to 2.00 Å and 1 H at 2.35 Å. One H lies between the sites, with 1 O at 0.98 Å. Those two atoms are 2.35 Å apart. Its largest moments, in μB, are 0.83 on O.", "energy_eV": {"HSE06": 3738.302}, "of_which_Kumagai_Oba_correction_eV": 0.074}, {"method": "HSE06", "charge": 0, "stable_for_fermi_levels_eV": [0.0, 3.74], "net_spin_μB": 0, "structure": "One Al lies on a 6-fold site of Ge, with 6 O at 1.83 to 1.99 Å and 1 H at 2.33 Å. One H lies between the sites, with 1 O at 0.98 Å. Those two atoms are 2.33 Å apart.", "energy_eV": {"HSE06": 3738.277}, "of_which_Kumagai_Oba_correction_eV": 0, "nearest_atoms": ["Al 0.09 0.91 0.73", "H -0.09 -0.91 -0.73", "O -0.71 -0.15 -0.76", "O 0.92 1.72 2.15", "O 0.90 1.70 -0.77", "O -0.79 -0.01 2.11", "O -1.31 2.18 0.67", "O 1.43 -0.51 0.66", "O 0.86 -2.65 -0.76", "O 1.42 -0.49 -2.19", "Ge -2.29 -1.44 -0.76", "O -1.33 -2.23 0.66", "O -1.33 -2.23 -2.18", "Ge 0.12 0.91 -2.22", "Ge 2.32 -1.35 -0.74"], "next_state_found": {"method": "HSE06", "higher_by_eV": {"HSE06": 0.05}, "net_spin_μB": 0, "structure": "One Al lies on a 6-fold site of Ge, with 6 O at 1.81 to 2.07 Å and 1 H at 2.22 Å. One H lies between the sites, with 1 O at 0.98 Å. Those two atoms are 2.22 Å apart."}}], "search": {"charges_tried": [-2, -1, 0, 1, 2], "r2SCAN_relaxations_in_the_small_cell": 269, "r2SCAN_relaxations_in_the_main_cell": 15, "HSE06_relaxations": 11}, "host_crystal": {"lattice": "relaxed in r²SCAN", "primitive_cell_Å": ["0.0000 0.0000 2.8698", "4.4105 0.0000 0.0000", "0.0000 4.4105 0.0000"], "atoms_Å": ["Ge 0.0000 0.0000 0.0000", "Ge 2.2052 2.2052 1.4349", "O 1.3496 1.3496 0.0000", "O 3.0609 3.0609 0.0000", "O 0.8556 3.5549 1.4349", "O 3.5549 0.8556 1.4349"], "static_permittivity_in_r2SCAN_xx_yy_zz": [14.1, 14.1, 10.4], "supercells": {"small": {"atoms": 84, "nearest_image_Å": 9.7}, "main": {"atoms": 144, "nearest_image_Å": 12.3, "matrix": [[3, 0, 2], [-3, 2, 0], [-3, 0, 2]], "k_point": [0.23, -0.23, 0.25]}, "large": {"atoms": 360, "nearest_image_Å": 16.4}}}, "run_times": ["search of many r²SCAN relaxations, four at a time, in the small cell, 8 runs (84 to 85 atoms): 572 to 1,547 s each on 16 vCPUs (AMD EPYC, Intel Xeon).", "r²SCAN relaxation, in the main cell, 16 runs: 38 to 373 s each on 8 vCPUs (AMD EPYC, Intel Xeon).", "HSE06 band edges, in the primitive cell (6 atoms): 9 s on 32 vCPUs (AMD EPYC).", "r²SCAN band edges, in the primitive cell, 2 runs (6 atoms): 5 to 11 s each on 32 vCPUs (AMD EPYC).", "HSE06 relaxation, in the main cell, 12 runs: 5 to 15 s each on one H100.", "r²SCAN relaxation, in the large cell, 2 runs: 5 to 6 s each on one H100.", "PBE0 relaxation, in the main cell, 3 runs: 5 to 8 s each on one H100.", "PBE0 band edges, in the primitive cell (6 atoms): 12 s on 32 vCPUs (AMD EPYC)."]}